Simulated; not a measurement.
{"formula": "SrAg2GeSe4", "space_group": "I222", "property": "Seebeck coefficient against doping and temperature", "of": {"carriers": "holes"}, "method": {"name": "Boltzmann equation at a constant relaxation time, on HSE06's bands with spin–orbit coupling, as our own script fitted them to its levels and r²SCAN's", "program": "The DFT code and BoltzTraP2 26.3.1", "known_error": "In our tests on 16 doped crystals with gaps under 1 eV in r²SCAN, it missed 66 measured coefficients by 20 μV/K in the median, and nine in ten by under 70."}, "notes": ["BoltzTraP2 interpolated the bands from 191 k-points that symmetry leaves distinct, and misses further points near the edges by about 1 meV.", "Each mass is that of one parabolic band with as many holes and the same conductivity or Seebeck coefficient. Those are of the holes alone, and count the undoped crystal's own among them.", "The values without an axis are for grains of all orientations side by side.", "While one sign of carrier conducts, the coefficient depends on how the relaxation time changes with energy, and not on its length. The second set of values has scattering in proportion to the density of states, which in doped crystals missed measurements by more, nearly always falling short, and sometimes had the wrong sign.", "The highest power factor is sought among the dopings of 10¹⁷ to 10²¹ per cm³ that give the coefficient the carriers' own sign, and leave the Fermi level within 0.5 eV of the gap.", "Doping only moves the Fermi level in the static crystal's bands, which is crude at 10²¹ per cm³. Phonon drag and polarons are left out, and whether the crystal can be so doped or so heated isn't calculated.", "The remaining notes are on the crystal's structure and ground state.", "r²SCAN+rVV10 puts Cu's and Ag's filled d levels too high, so such a compound's gap is typically 0.6 to 1.1 eV too narrow, and can close."], "caution": "Some of these results are doubtful; see the notes after them.", "structure": {"cell": {"a": 7.098, "b": 7.181, "c": 7.883}, "sites": [["Ag", "4i", 0, 0, 0.3111], ["Sr", "2b", 0.5, 0, 0], ["Ge", "2d", 0, 0.5, 0], ["Se", "8k", 0.1927, 0.3061, 0.1685]], "relaxed_in": "r²SCAN+rVV10", "starting_structure": "a calculated one, made by putting other elements into a structure from the Materials Project or the Crystallography Open Database and relaxing it with the learned potential PET-OMat"}, "values": {"net_doping_per_cm3": [1e+18, 1e+19, 1e+20, 1e+21], "seebeck_coefficient_microvolt_per_K": {"300 K": [362, 177, 52, null], "600 K": [454, 260, 99, null], "900 K": [402, 312, 137, null]}, "seebeck_coefficient_with_scattering_by_density_of_states_microvolt_per_K": {"300 K": [312, 134, 28, null], "600 K": [401, 210, 60, null], "900 K": [385, 258, 89, null]}, "seebeck_coefficient_by_axis_microvolt_per_K": {"a": {"300 K": [362, 176, 51, null], "600 K": [453, 260, 98, null], "900 K": [402, 311, 137, null]}, "b": {"300 K": [363, 178, 52, null], "600 K": [454, 261, 99, null], "900 K": [429, 312, 137, null]}, "c": {"300 K": [361, 176, 52, null], "600 K": [452, 260, 99, null], "900 K": [339, 311, 139, null]}}, "conductivity_over_relaxation_time_1e18_per_ohm_m_s": {"300 K": [0.083, 0.82, 7.4, null], "600 K": [0.079, 0.78, 7.2, null], "900 K": [0.089, 0.75, 7.0, null]}, "conductivity_over_relaxation_time_by_axis_1e18_per_ohm_m_s": {"a": {"300 K": [0.11, 1.1, 9.8, null], "600 K": [0.11, 1.0, 9.6, null], "900 K": [0.12, 0.99, 9.2, null]}, "b": {"300 K": [0.099, 0.97, 9.0, null], "600 K": [0.095, 0.94, 8.7, null], "900 K": [0.1, 0.9, 8.4, null]}, "c": {"300 K": [0.04, 0.39, 3.5, null], "600 K": [0.038, 0.37, 3.4, null], "900 K": [0.045, 0.36, 3.3, null]}}, "undoped_seebeck_coefficient_microvolt_per_K": {"600 K": -60, "900 K": -31}, "undoped_seebeck_coefficient_with_scattering_by_density_of_states_microvolt_per_K": {"600 K": 51, "900 K": 96}, "undoped_seebeck_coefficient_by_axis_microvolt_per_K": {"a": {"600 K": -53, "900 K": -29}, "b": {"600 K": 66, "900 K": 73}, "c": {"600 K": -276, "900 K": -200}}, "undoped_conductivity_over_relaxation_time_1e18_per_ohm_m_s": {"600 K": 0.0024, "900 K": 0.048}, "undoped_conductivity_over_relaxation_time_by_axis_1e18_per_ohm_m_s": {"a": {"600 K": 0.0031, "900 K": 0.063}, "b": {"600 K": 0.0024, "900 K": 0.05}, "c": {"600 K": 0.0015, "900 K": 0.031}}, "undoped_carriers_of_each_sign_per_cm3": {"600 K": 1.4e+16, "900 K": 3.2e+17}, "fermi_level_below_the_valence_band_top_eV": {"300 K": [-0.04, 0.03, 0.2, null], "600 K": [-0.14, -0.01, 0.19, null], "900 K": [-0.26, -0.08, 0.17, null]}, "conductivity_mass_in_electron_masses": {"300 K": [0.34, 0.34, 0.38, null], "600 K": [0.36, 0.36, 0.39, null], "900 K": [0.37, 0.38, 0.4, null]}, "seebeck_mass_in_electron_masses": {"300 K": [0.36, 0.36, 0.38, null], "600 K": [0.37, 0.37, 0.38, null], "900 K": [0.38, 0.38, 0.39, null]}, "highest_power_factor_over_relaxation_time_1e10_W_per_m_K2_s": {"300 K": 2.7, "600 K": 7.4, "900 K": 13}, "doping_at_that_power_factor_per_cm3": {"300 K": 2e+19, "600 K": 5e+19, "900 K": 1e+20}, "seebeck_coefficient_at_that_power_factor_microvolt_per_K": {"300 K": 129, "600 K": 135, "900 K": 137}, "gap_of_these_bands_eV": 0.73}, "ground_state": {"method": "r²SCAN+rVV10", "program": "dft", "energy_above_hull_meV_per_atom": 0, "magnetic_order": "none"}, "notes_on_the_results": {"notes": ["The bands are r²SCAN's, corrected by a fit to HSE06's own levels at 38 k-points. Near the edges the fit misses a point that is left out of it by about 1 meV, on average.", "The bands have a gap of 0.73 eV, against a gap of 0.27 eV in r²SCAN with spin–orbit coupling.", "Within 0.3 eV of their top, the valence bands have maxima at the zone-boundary point k = (0, 0, 1) (one valley). Here k is in the reciprocal axes of the conventional cell. Valleys with a barrier of under 15 meV between them count as one.", "The undoped crystal's own electrons and holes change the coefficient by 10 μV/K or more up to 10¹⁸ per cm³ at 900 K, and the second set's often at heavier doping and lower temperature too. Those values hang on the gap, and on giving electrons and holes the same relaxation time.", "The undoped values hang on the gap, and the coefficient above all on the assumption that electrons and holes have the same relaxation time. At 600 and 900 K the two sets disagree even in its sign, so the bands alone don't settle it. At 600 K they hold only for a perfect crystal, since a real one's defects can outnumber so few carriers. At 300 K the gap is too wide for the sums to give them.", "A null Seebeck coefficient at one doping is where the Fermi level would lie over 0.5 eV beyond the gap, which wasn't calculated."]}, "run_times": {"this_property": ["r²SCAN single point, 2 runs (8 atoms): 7 s (4×4×4 k-mesh) and 15 s (192 k-points) on 4 vCPUs (AMD EPYC).", "r²SCAN single point with band energies, 2 runs (8 atoms, 108 k-points): 13 s (bands at 4 k-points) and 31 s (bands at 102 k-points) on 4 vCPUs (AMD EPYC).", "r²SCAN+SOC single point with band energies, 7 runs (8 atoms, 108 k-points): from 11 s (bands at 8 k-points) to 29 s (bands at 71 k-points) on 16 vCPUs (AMD EPYC), summing to 2.3 min.", "Gaussian-process model of a hybrid's correction to the bands, 3 runs: 1 s each on 4 vCPUs (AMD EPYC), summing to 3 s.", "HSE06+SOC single point with band energies, 2 runs (8 atoms, 3×3×3 k-mesh, light settings): 2.0 min (bands at 12 k-points) and 3.2 min (bands at 18 k-points) on 16 vCPUs (AMD EPYC).", "BoltzTraP2, band interpolation and Boltzmann transport (8 atoms, 6 bands, 191 irreducible k-points): 8 s on 4 vCPUs (AMD EPYC).", "BoltzTraP2, band interpolation and search for valleys (8 atoms, 6 bands, 191 irreducible k-points): 5 s on 4 vCPUs (AMD EPYC).", "Together these used 2.1 vCPU-hours."]}}